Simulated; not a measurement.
{"formula": "La2NiMnO6", "space_group": "P2_1/c", "property": "effective masses", "method": {"name": "r²SCAN+U without spin–orbit coupling or phonons, as the bare bands' conductivity masses, averaged over each edge's carriers at 300 K", "program": "The DFT code and BoltzTraP2 26.3.1", "known_error": "We have no test on magnets, whose masses depend strongly on the functional and the U."}, "notes": ["A carrier's mass is the harmonic mean over directions.", "The distance to the next band is the least at one k-point, among the states within 0.1 eV of the edge.", "A density-of-states mass is that of one band with both spins which would hold as many carriers.", "The moments are held in their order, which a real crystal may have lost at 300 K. Another order, even of nearly the same energy, can halve or double a heavy mass.", "These masses can depend strongly on the U, and with the same U two codes differed by a quarter in one of our tests. Real carriers in such a crystal may hop as small polarons, which are left out.", "Coordinates of k are in the reciprocal axes of the conventional cell.", "The remaining notes are on the crystal's structure and ground state.", "In our tests on oxides, the gap in r²SCAN with a U missed measured ones by 0.5 eV on average, and was about as often too wide as too narrow.", "r²SCAN+U can choose the wrong magnetic order, or give one to a crystal that really has none."], "structure": {"cell": {"a": 5.51, "b": 5.472, "c": 9.492, "beta": 125.33}, "sites": [["La", "4e", 0.2546, 0.0223, 0.7498], ["Ni", "2a", 0, 0, 0], ["Mn", "2d", 0.5, 0, 0.5], ["O", "4e", 0.1911, 0.0081, 0.2585], ["O", "4e", 0.2708, 0.7181, 0.036], ["O", "4e", 0.3199, 0.2324, 0.0362]], "relaxed_in": "r²SCAN+U (U = 2.4 eV on Ni and 1.7 eV on Mn)", "starting_structure": "a calculated one from the Materials Project"}, "values": {"electron_mass_mₑ": 1.3, "electron_masses_by_direction_mₑ": {"along b": 1.1, "at 6° from a": 1.3, "at 6° from the normal to the ab plane": 1.6}, "electron_density_of_states_mass_mₑ": 1.1, "effective_density_of_conduction_states_at_300_K_per_cm3": 2.9e+19, "conduction_bottom_at": "Γ", "distance_to_the_next_conduction_band_of_its_spin_eV": 0.0, "distance_to_the_conduction_bottom_of_the_other_spin_eV": 1.04, "hole_mass_mₑ": 1.0, "hole_masses_by_direction_mₑ": {"along b": 0.75, "along a": 0.8, "normal to the ab plane": 2.8}, "hole_density_of_states_mass_mₑ": 1.5, "effective_density_of_valence_states_at_300_K_per_cm3": 4.5e+19, "valence_top_at": "zone-boundary point k = (0.5, 0, 0)", "distance_to_the_next_valence_band_of_its_spin_eV": 0.0, "distance_to_the_valence_top_of_the_other_spin_eV": 0.59}, "ground_state": {"method": "r²SCAN+U", "program": "dft", "energy_above_hull_meV_per_atom": 0, "magnetic_order": "ferromagnetic"}, "run_times": {"this_property": ["r²SCAN+U single point with band energies, 6 runs (20 atoms, 200 k-points, spin-polarised): from 33 s (bands at 161 k-points) to 47 s (bands at 292 k-points) on 16 vCPUs (AMD EPYC), summing to 4.0 min.", "BoltzTraP2, band interpolation and Boltzmann transport (20 atoms, 6 bands, 736 irreducible k-points): 32 s on 4 vCPUs (Intel Xeon).", "Together these used 66 vCPU-minutes."]}}